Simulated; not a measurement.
{"formula": "AgCuInCl6", "space_group": "C2", "property": "refractive index and optical absorption", "method": {"name": "r²SCAN by independent particles, moved to HSE06's gap, without excitons, local fields, phonons or spin–orbit coupling", "program": "dft", "known_error": "We have no test on magnets, and in our tests on 54 other crystals with direct gaps over 1.2 eV, it missed the refractive index measured below the gap by 3% on average."}, "notes": ["Spin–orbit coupling, which is left out, may change the gap and this spectrum.", "The onsets share the error of HSE06's gap. In our tests on 44 magnetic insulators of 3d metals, HSE06 missed the measured gap, mostly an edge of absorption, by 0.7 eV on average, and was usually too wide.", "Coordinates of k are in the reciprocal axes of the conventional cell.", "The remaining notes are on the crystal's structure and ground state.", "r²SCAN binds monovalent Cu in halides too weakly against divalent Cu and the metal, by 0.3 to 0.5 eV for each Cu atom in our tests against measurement. So it makes the real CuCl, CuBr and CuI unstable, and halides with less Cu too stable.", "r²SCAN can choose the wrong magnetic order, or give one to a crystal that really has none."], "caution": "Some of these results are doubtful; see the notes after them.", "values": {"refractive_index_at_long_wavelengths": 2.05, "electronic_permittivity": 4.21, "refractive_index_at_589_nm": 2.64, "refractive_index_at_589_nm_by_polarisation": {"along b": 2.4, "nearly perpendicular to the bc plane": 2.65, "at 8° from c": 2.86}, "birefringence_at_long_wavelengths": 0.108, "birefringence_at_589_nm": 0.458, "abbe_number": null, "onset_of_direct_absorption_at_1_per_μm_eV": 2.03, "onset_above_band_gap_eV": 0.3, "onset_of_direct_absorption_at_10_per_μm_eV": 2.18, "direct_absorption_at_589_nm_per_μm": 4.6, "efficiency_of_an_ideal_solar_cell_0.5_μm_thick_by_direct_absorption_percent": 18.0}, "structure": {"cell": {"a": 6.201, "b": 11.249, "c": 5.993, "beta": 90.59}, "sites": [["Ag", "2a", 0, 0, 0], ["Cu", "2b", 0, 0.6686, 0.5], ["In", "2b", 0, 0.3384, 0.5], ["Cl", "4c", 0.155, 0.5017, 0.2633], ["Cl", "4c", 0.176, 0.8187, 0.2539], ["Cl", "4c", 0.1965, 0.1733, 0.278]], "relaxed_in": "r²SCAN", "starting_structure": "a calculated one from the Alexandria database"}, "ground_state": {"method": "r²SCAN", "program": "dft", "energy_above_hull_meV_per_atom": 29, "magnetic_order": "ferromagnetic", "kind_of_order_is_decided_in_this_method": false}, "notes_on_the_results": {"notes": ["Every transition is moved up by 1.68 eV, which makes the least direct gap 2.03 eV, as in HSE06. The band gap in HSE06 is 1.73 eV, and without phonons nothing is absorbed between the two.", "The transition across r²SCAN's least direct gap, at a point near k = (0.35, 0, −0.3), is weak: its Kane energy 2|p|²/m is 0.02 eV, as a mean over polarisations. No transition at that point up to 3.0 eV higher has a mean Kane energy of 1 eV.", "The polarisations' onsets lie close together: their spread, from where one reaches 1 per μm to where all do, is 0.04 eV.", "Up to 9 eV, the mean ε₂, smoothed by 0.1 eV, has peaks of 3.3 at 2.3 eV, 3.2 at 2.8 eV and 1.5 at 5.7 eV.", "Light of 589 nm lies above the direct gap, so the index there is the real part of a complex one, which we haven't tested and which can change fast with the wavelength. The mean index doesn't rise from 656 nm to 486, where it is 2.32 and 2.05, so it has no Abbe number.", "Sunlight (AM1.5G) offers 21.6 mA/cm² above the band gap of 1.73 eV, of which a film 500 nm thick on a mirror, with no reflection at its front, absorbs 13.7 by direct transitions. With only the radiative loss of a perfect absorber with that gap, a film's efficiency would be 18.0%. That is as uncertain as the absorption near the edge.", "The shift exceeds the gap that it corrects, so the strength of the absorption near the edge is uncertain. Where that absorption is strong, the index is uncertain too, even at long wavelengths. In a magnet one shift for all transitions is crude, and those within an ion's own shell, which colour many such crystals, are missing.", "The remaining notes are on the crystal's structure and ground state.", "The crystal's relaxation began in space group P312 with 9 atoms in the primitive cell, and didn't keep that symmetry.", "The magnetic order is undecided, since the lowest states are too close to rank with confidence.", "Without a U, the gap in r²SCAN of a compound with moments on an open d shell can be several times too narrow."]}, "run_times": {"this_property": ["HSE06 single point with band energies (9 atoms, 32 k-points, bands at 5 k-points, spin-polarised): 51 s on 16 vCPUs (Intel Xeon).", "r²SCAN single point with independent-particle optics (9 atoms, 192 k-points, 48-point k-mesh for the optics, 87 bands, k·p interpolation between the k-points, spin-polarised): 47 s on 16 vCPUs (Intel Xeon).", "r²SCAN single point with independent-particle optics (9 atoms, 192 k-points, 1 k-point for the optics, 12 empty bands, spin-polarised): 64 s on 16 vCPUs (Intel Xeon).", "Together these used 43 vCPU-minutes."]}}